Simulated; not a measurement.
{"formula": "Ba6InI5", "space_group": "C2/m", "property": "electric field gradients and quadrupole couplings", "method": {"name": "r²SCAN+rVV10", "program": "dft", "known_error": "In our tests on 74 crystals, 83 quadrupole couplings of various elements lay typically 10% from the measured ones, and within 25% four times in five, though small ones can be far off."}, "notes": ["The gradients are for atoms at rest. Vzz is the tensor's principal value of largest size. A coupling is the size of eQVzz/h, for the isotope's tabulated quadrupole moment Q (Stone, IAEA, INDC(NDS)-0833, 2021). A site's number counts its element's sites in the structure's order.", "Spin–orbit coupling is left out, which can move the gradients at and beside In and I. In our tests it moved some heavy elements' by next to nothing, and Bi's in Bi₂Se₃ by over half."], "caution": "Some of these results are doubtful; see the notes after them.", "values": {"sites": {"Ba1": {"Vzz_1e21_V_per_m2": -7.53, "asymmetry": 0.07, "isotope": "137Ba", "quadrupole_coupling_size_MHz": 43.0, "highest_NQR_line_MHz": 21.5}, "Ba2": {"Vzz_1e21_V_per_m2": -7.84, "asymmetry": 0.09, "isotope": "137Ba", "quadrupole_coupling_size_MHz": 44.7, "highest_NQR_line_MHz": 22.4}, "In": {"Vzz_1e21_V_per_m2": null}, "I1": {"Vzz_1e21_V_per_m2": -4.63, "asymmetry": 0.56, "Vzz_axis": "at 42° to its shortest bond (to Ba)", "isotope": "127I", "quadrupole_coupling_size_MHz": 77.0, "highest_NQR_line_MHz": 21.9}, "I2": {"Vzz_1e21_V_per_m2": 3.07, "asymmetry": 0.12, "Vzz_axis": "at 65° to its shortest bond (to Ba)", "isotope": "127I", "quadrupole_coupling_size_MHz": 51.0, "highest_NQR_line_MHz": 15.3}, "I3": {"Vzz_1e21_V_per_m2": -3.29, "asymmetry": 0.48, "Vzz_axis": "along c", "isotope": "127I", "quadrupole_coupling_size_MHz": 54.8, "highest_NQR_line_MHz": 15.8}}}, "structure": {"cell": {"a": 8.702, "b": 14.865, "c": 8.546, "beta": 109.13}, "sites": [["Ba", "4i", 0.2345, 0, 0.7535], ["Ba", "8j", 0.2381, 0.1599, 0.2381], ["In", "2a", 0, 0, 0], ["I", "2d", 0, 0.5, 0.5], ["I", "4g", 0, 0.3359, 0], ["I", "4h", 0, 0.1751, 0.5]], "relaxed_in": "r²SCAN+rVV10", "starting_structure": "a calculated one from the Alexandria database"}, "ground_state": {"method": "r²SCAN+rVV10", "program": "dft", "energy_above_hull_meV_per_atom": 0, "magnetic_order": "none"}, "notes_on_the_results": {"notes": ["In 10²¹ V/m², Vzz comes out as −0.47 (asymmetry 0.14) at In. That isn't given as a value, since it changes much with the k-points.", "By Löwdin's projections, I1's p orbital along the axis of Vzz holds 1.74 electrons, and the two across it 1.75 each on average; I2's p orbital along the axis of Vzz holds 1.75 electrons, and the two across it 1.74 each on average; I3's p orbital along the axis of Vzz holds 1.74 electrons, and the two across it 1.75 each on average. These counts move charge from anions to cations, so they compare only between sites with like neighbours, and to about 0.03 electron. In our tests an imbalance of under 0.2 electron followed the gradient poorly.", "At Ba1 and Ba2, a coarser mesh of k-points may change the gradient by up to a quarter, or by 0.04 × 10²¹ V/m² where it is small."]}, "run_times": {"this_property": ["r²SCAN+rVV10 single point with electric field gradients, 2 runs (12 atoms): 26 s (192 k-points) and 54 s (448 k-points) on 16 vCPUs (Intel Xeon).", "r²SCAN+rVV10 single point (12 atoms, 192 k-points): 17 s on 16 vCPUs (AMD EPYC).", "Together these used 26 vCPU-minutes."]}}